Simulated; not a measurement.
{"formula": "AlTiVO6", "space_group": "P4_2nm", "property": "electric field gradients and quadrupole couplings", "method": {"name": "r²SCAN", "program": "dft", "known_error": "In our tests on 74 crystals, 83 quadrupole couplings of various elements lay typically 10% from the measured ones, and within 25% four times in five, though small ones can be far off."}, "notes": ["The gradients are for atoms at rest. Vzz is the tensor's principal value of largest size. A coupling is the size of eQVzz/h, for the isotope's tabulated quadrupole moment Q (Stone, IAEA, INDC(NDS)-0833, 2021). A site's number counts its element's sites in the structure's order.", "The remaining notes are on the crystal's structure and ground state.", "The gap in r²SCAN is typically 20 to 30% too narrow, by our tests."], "caution": "Some of these results are doubtful; see the notes after them.", "structure": {"cell": {"a": 4.503, "c": 8.572}, "sites": [["Al", "2a", 0, 0, 0], ["Ti", "2a", 0, 0, 0.3281], ["V", "2a", 0, 0, 0.6637], ["O", "4c", 0.1987, 0.1987, 0.1665], ["O", "4c", 0.1911, 0.1911, 0.8356], ["O", "4c", 0.1971, 0.1971, 0.5141]], "relaxed_in": "r²SCAN", "starting_structure": "a guess, made by putting other elements into a known structure and scaling its cell"}, "values": {"sites": {"Al": {"Vzz_1e21_V_per_m2": 1.33, "asymmetry": 0.21, "Vzz_axis": "at right angles to c (towards a neighbouring O)", "isotope": "27Al", "quadrupole_coupling_size_MHz": 4.73, "highest_NQR_line_MHz": 1.41}, "Ti": {"Vzz_1e21_V_per_m2": 1.33, "asymmetry": 0.24, "isotope": "49Ti", "quadrupole_coupling_size_MHz": 7.97, "highest_NQR_line_MHz": 1.7}, "V": {"Vzz_1e21_V_per_m2": 3.43, "asymmetry": 0.29, "isotope": "51V", "quadrupole_coupling_size_MHz": 4.31, "highest_NQR_line_MHz": 0.915}, "O1": {"Vzz_1e21_V_per_m2": 4.25, "asymmetry": 0.86, "isotope": "17O", "quadrupole_coupling_size_MHz": 2.63, "highest_NQR_line_MHz": 0.712}, "O2": {"Vzz_1e21_V_per_m2": -2.45, "asymmetry": 0.88, "isotope": "17O", "quadrupole_coupling_size_MHz": 1.52, "highest_NQR_line_MHz": 0.409}, "O3": {"Vzz_1e21_V_per_m2": -2.46, "asymmetry": 0.66, "isotope": "17O", "quadrupole_coupling_size_MHz": 1.52, "highest_NQR_line_MHz": 0.426}}}, "ground_state": {"method": "r²SCAN", "program": "dft", "energy_above_hull_meV_per_atom": 76, "magnetic_order": "none"}, "notes_on_the_results": {"notes": ["By Löwdin's projections, Al's p orbital along the axis of Vzz holds 0.43 electrons, and the two across it 0.44 each on average. These counts move charge from anions to cations, so they compare only between sites with like neighbours, and to about 0.03 electron. In our tests an imbalance of under 0.2 electron followed the gradient poorly.", "Where the asymmetry is near 1, Vzz's sign and axis say little."]}, "run_times": {"this_property": ["r²SCAN single point with electric field gradients (18 atoms, 192 k-points): 15 s on 4 vCPUs (AMD EPYC).", "r²SCAN single point (18 atoms, 192 k-points): 20 s on 4 vCPUs (AMD EPYC).", "Together these used 2.3 vCPU-minutes."]}}